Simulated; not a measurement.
{"formula": "ScMgNi", "space_group": "Cmcm", "property": "relaxed structure and formation energy", "method": {"name": "r²SCAN", "program": "dft", "known_error": "On alloys and other crystals with few anions or none in our tests, it missed measured formation enthalpies by 0.05 eV per atom and volumes by 1.5% on average. Its competing phases and elements may have used one too. Put on one zero, their energies agreed within 0.13 meV per atom in nine of ten, but about one magnetic run in fifty ended in another state."}, "notes": ["A learned potential took the relaxation's first steps, and DFT finished it. No distortion of lower symmetry was looked for, except any that an order of spins or orbitals brings, so the crystal may be unstable against one.", "The hull is built from a list of measured and predicted phases of these elements, in the same method. Most of those were relaxed by a learned potential and then loosely by DFT, which in a few left the potential's cell as it was.", "In our tests the cohesive energies of 22 transition metals missed by 0.4 eV per atom on average, and a compound carries its elements' errors in proportion.", "The states at the Fermi level are averaged over about 0.1 eV.", "Our list of phases has no other structure of this formula, so none was compared."], "structure": {"cell": {"a": 3.356, "b": 17.575, "c": 3.779}, "sites": [["Sc", "4c", 0, 0.0825, 0.25], ["Mg", "4c", 0, 0.3016, 0.25], ["Ni", "4c", 0, 0.456, 0.25]], "relaxed_in": "r²SCAN", "before_relaxation": {"source": "a calculated one, made by putting other elements into a structure from the Materials Project or the Crystallography Open Database and relaxing it with the learned potential PET-OMat", "space_group": "Cmcm", "cell": {"a": 3.398, "b": 17.601, "c": 3.77}, "sites": [["Sc", "4c", 0, 0.0826, 0.25], ["Mg", "4c", 0, 0.3015, 0.25], ["Ni", "4c", 0, 0.4552, 0.25]]}}, "values": {"formation_energy_eV_per_atom": -0.312, "energy_above_hull_meV_per_atom": 5, "cohesive_energy_eV_per_atom": 3.78, "band_gap_eV": 0.0, "states_at_fermi_level_per_eV_per_atom": 0.63, "unenhanced_sommerfeld_coefficient_mJ_per_K2_per_mol_of_atoms": 1.48, "density_g_per_cm3": 3.81, "volume_Å3_per_atom": 18.57, "magnetic_order": "none", "dimensions_of_bonding": 3, "is_polar": false, "nearest_neighbours_Å": {"Ni–Ni": 2.44, "Sc–Ni": 2.62, "Mg–Ni": 2.71}, "neighbours": {"Sc": "6 Ni (4 at 2.62 and 2 at 2.79 Å), 4 Mg at 3.25 Å and 2 Sc at 3.36 Å", "Mg": "1 Ni at 2.71 Å, 6 Mg (4 at 3.11 and 2 at 3.36 Å) and 4 Sc at 3.25 Å", "Ni": "2 Ni at 2.44 Å, 6 Sc (4 at 2.62 and 2 at 2.79 Å) and 1 Mg at 2.71 Å"}, "lowest_mixture_of_other_formulas": [{"formula": "Sc2Mg3Ni2", "space_group": "Cmmm", "share_of_atoms": 0.778, "formation_energy_eV_per_atom": -0.274, "structure_is_by_analogy": true}, {"formula": "ScNi", "space_group": "Pm-3m", "share_of_atoms": 0.222, "formation_energy_eV_per_atom": -0.466, "structure_is_from": "the Materials Project"}], "energy_above_that_mixture_meV_per_atom": 5}, "notes_on_the_results": {"notes": ["The formation energy is relative to hcp Sc (ferromagnetic in r²SCAN, unlike the real metal; the moments lower it by about 40 meV per atom), hcp Mg and ferromagnetic fcc Ni.", "The relaxed crystal is itself among the listed phases, one from Alexandria.", "No lower state came from starting with parallel or opposed spins."]}, "run_times": {"relaxation_and_ground_state": ["r²SCAN single point, 7 runs (6 atoms): from 10 s (80 k-points, spin-polarised) to 27 s (384 k-points, spin-polarised, light settings) on 4 vCPUs (AMD EPYC), summing to 2.0 min.", "r²SCAN single point, 4 runs (12 atoms, 192 k-points, spin-polarised, light settings): 11 to 21 s each on 16 vCPUs (AMD EPYC), summing to 62 s.", "r²SCAN relaxation (6 atoms, 384 k-points, 5 steps): 25 s on 4 vCPUs (AMD EPYC).", "r²SCAN relaxation (6 atoms, 800 k-points, 5 steps): 10 s on 16 vCPUs (AMD EPYC).", "r²SCAN single point with band energies (6 atoms, 432 k-points, bands at 346 k-points): 10 s on 16 vCPUs (AMD EPYC).", "Together these used 31 vCPU-minutes."]}}